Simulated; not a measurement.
{"step": "CH2C(O)CHC(C)O* + O* → CHC(O)CHC(C)O* + OH*", "face": "Mo(111)", "about": "Part of a network of reactions for the thermal atomic layer deposition of Mo on itself. The slab was cut from the crystal at rev-vdW-DF2's lattice (a = 3.149 Å), and is 9.7 Å thick, with its lowest 50% of atoms held. In rev-vdW-DF2 its surface energy is 8% above that of the lowest face that was tried, (110). In rev-vdW-DF2's tests of this slab with Cl, CO and an adatom, a finer k-mesh than the energies' moved an energy of adsorption by up to 0.03 eV (1.5%), a wider cell (where the site was the same) by 0.010 eV (0.6%), and more held layers by 0.06 eV (3.7%), where the percentages are of those energies' mean size.", "method": "Plane-wave PAW DFT in our DFT code. rev-vdW-DF2 made the structures and vibrations, from starts that learned potentials proposed, and r²SCAN+rVV10, optB88-vdW and RPBE are single points on those structures. optB88-vdW is close kin to rev-vdW-DF2, so their agreement shows little, and RPBE has no dispersion, so it binds large fragments too weakly. A star marks what is adsorbed. Each fragment is alone in its cell on a clean face, where a film that grows is crowded and rough. Energies are electronic, with no zero-point energy unless they say so. The slab is Mo84, with its lowest 42 atoms held, in a cell of 1.20 nm² by 25 Å, with a dipole correction. Its k-mesh is 2×2 shifted for structures and 3×3 shifted for energies, which are extrapolated from a Gaussian smearing of 0.2 eV. Each energy had a search for lower electronic states. rev-vdW-DF2's also tested for a magnet, and the other methods have spin only where it found one. Wavenumbers are with the slab held still, so by the reduced mass the stretch of a bond to one of its atoms is too low, by up to about half where that atom is much the lighter. Reactants and products are each at their lowest found, and apart, from runs that aren't among those timed here. Atoms count as bonded within 1.22 times the sum of their covalent radii plus 0.1 Å, and hollows of different stacking aren't told apart.", "search": "The learned potential PET-MAD began 18 scans and 40 guesses with the bonds half made, and refined the lowest, which it also tried at 24 other places. Another learned potential climbed from 32 copies of the lowest tops. DFT tried 3 of the lowest paths, and a lower one may exist. Moves between sites and conformers are taken to be faster than the step. One calculator jumped between all these structures, which is the likely cause of any warning on its trajectory's energy.", "known_errors": ["Against 15 barriers of small molecules on Ru, Rh, Ir and NiAl, derived from measurements (three are those of functionals that match molecular beams, one of them RPBE), the mean absolute error was 0.41 eV (46% of the mean size) in rev-vdW-DF2, 0.50 (55%) in r²SCAN+rVV10, 0.35 (39%) in optB88-vdW and 0.16 (18%) in RPBE. On average rev-vdW-DF2 put the 7 from the gas 0.56 eV (77%) too low, the 5 splittings on the surface 0.29 eV (31%) too low and the 3 recombinations 0.28 eV (22%) too high. In rev-vdW-DF2, 29 differences between them of over 0.2 eV (0.87 on average) were 58% off, and 86% had the right sign. So rev-vdW-DF2 missed our pass mark (0.2 eV and 25%, with differences under 50% off and 85% right in sign). RPBE met it. Trends between faces are barely tested. No measured case had a halogen, a precursor or a large ligand, or was on Mo or a silicide.", "A random 162 steps were searched again on PET-MAD alone, about three times as hard and from another seed. In rev-vdW-DF2 its top was over 0.1 eV lower (about 14% of a typical barrier) in 24, and that much higher in 11. Only 10 of the lower ones were converged saddles that lead to the products, and those were at most 0.5 eV lower.", "As a test of the program alone, VASP made r²SCAN+rVV10 single points on the same structures for 1099 steps of smaller fragments without spin. Its barriers differed from our DFT code's by a mean 0.004 eV (0.6% of their mean size), and by at most 0.03."], "outcome": "The top is a saddle that was converged on DFT's forces, with a negative curvature along its mode. DFT relaxations from its two sides gave the structures before and after it. Those could stop at 0.05 eV/Å, so either may be a shelf and no true minimum.", "top_above_the_reactants_eV": {"rev-vdW-DF2": 1.44, "r²SCAN+rVV10": 1.45, "optB88-vdW": 1.47, "RPBE": 1.46, "range": "0.03 eV, 2% of their mean size (0.03 eV without RPBE)"}, "reaction_energy_eV": {"rev-vdW-DF2": 0.74, "r²SCAN+rVV10": 0.73, "optB88-vdW": 0.72, "RPBE": 0.56, "range": "0.18 eV, 26% of their mean size (0.02 eV without RPBE)", "signs": "agree"}, "rates": {"about": "By transition-state theory, at kT/h over the highest in free energy of the top and the two sides, with no tunnelling, diffusion or count of equivalent paths. Where two fragments meet, a constant is per site, and is to be multiplied by both coverages. The adsorbate's atoms vibrate harmonically on a rigid slab, with imaginary modes and those under 50 cm⁻¹ raised to that, which understates the entropy of what is loosely bound.", "°C": [200, 300, 400], "forward": {"rev-vdW-DF2_zero_point_change_to_the_top_eV": -0.15, "rev-vdW-DF2_prefactor_over_the_top_at_300_°C_per_s": "9.0e+12", "log10_rate_constant_per_s": {"rev-vdW-DF2": [-0.9, 1.6, 3.3], "r²SCAN+rVV10": [-1.0, 1.5, 3.3], "optB88-vdW": [-1.2, 1.3, 3.1], "RPBE": [-1.1, 1.4, 3.2], "range": [0.3, 0.3, 0.2], "range_without_RPBE": [0.3, 0.3, 0.2]}}, "backward": {"rev-vdW-DF2_zero_point_change_to_the_top_eV": -0.12, "rev-vdW-DF2_prefactor_over_the_top_at_300_°C_per_s": "3.2e+12", "log10_rate_constant_per_s": {"rev-vdW-DF2": [6.4, 7.5, 8.2], "r²SCAN+rVV10": [6.2, 7.3, 8.1], "optB88-vdW": [5.9, 7.0, 7.9], "RPBE": [4.2, 5.7, 6.7], "range": [2.2, 1.8, 1.5], "range_without_RPBE": [0.5, 0.5, 0.3]}}}, "in_rev-vdW-DF2": {"apart": {"CH2C(O)CHC(C)O*": "C to 4 Mo; C to 2 Mo (×3); O to 2 Mo; C to 1 Mo; O to 1 Mo", "O*": "O to 4 Mo", "CHC(O)CHC(C)O*": "C to 4 Mo; C to 2 Mo (×3); O to 2 Mo; C to 1 Mo; O to 1 Mo", "OH*": "O to 2 Mo"}, "along_the_path": {"before": {"eV_against_the_top_on_the_structures_mesh": -0.98, "parting_C7–H8_Å": 1.09, "forming_H8–O11_Å": 2.63, "bonded": "C to 4 Mo; C to 1 Mo (×4); O to 2 Mo (×3)"}, "top": {"eV_against_the_top_on_the_structures_mesh": 0.0, "parting_C7–H8_Å": 1.45, "forming_H8–O11_Å": 1.22, "bonded": "C to 4 Mo; C to 2 Mo (×2); O to 2 Mo (×3); C to 1 Mo (×2)"}, "after": {"eV_against_the_top_on_the_structures_mesh": -0.56, "parting_C7–H8_Å": 3.17, "forming_H8–O11_Å": 0.97, "bonded": "C to 4 Mo; C to 2 Mo (×2); O to 2 Mo (×3); C to 1 Mo; C to 3 Mo"}}, "at_the_top": {"bonds_to_the_slab_Å": {"C1–Mo(s)": [2.14, 2.2, 2.21, 2.34], "C2–Mo(s)": [2.62, 2.69], "O3–Mo(s)": [2.12, 2.2], "C4–Mo(s)": [2.26], "C6–Mo(s)": [2.36, 2.53], "C7–Mo(s)": [2.26], "O10–Mo(s)": [2.18, 2.19], "O11–Mo(s)": [2.02, 2.1]}, "own_bonds_Å": {"C1–C2": 1.45, "C2–O3": 1.39, "C2–C4": 1.43, "C4–C6": 1.44, "C6–C7": 1.42, "C6–O10": 1.38, "H8–O11": 1.22}, "bader_charge_e": -3.49, "bader_charges_e": {"C1": -0.91, "C2": 0.42, "O3": -1.09, "C4": -0.16, "C6": 0.42, "C7": -0.47, "O10": -1.1, "O11": -1.11}, "work_function_eV": {"clean": 4.27, "with_it": 4.38}, "d_band_centre_of_the_bonded_atoms_when_clean_eV": -0.17, "largest_move_of_a_slab_atom_Å": 0.17, "wavenumbers_cm-1": "1364i 132 189 243 274 287 312 322 341 364 389 400 472 509 531 542 597 610 655 694 715 847 924 936 1047 1140 1189 1227 1296 1337 1398 2755 3069", "structure_Å": "C1 0.00 0.00 0.50; C2 1.00 -0.76 1.22; O3 0.79 -2.12 1.31; C4 2.14 -0.28 1.94; H5 2.60 -0.95 2.68; C6 2.67 1.03 1.72; C7 4.08 1.13 1.53; H8 5.26 0.29 1.54; H9 4.58 2.12 1.63; O10 1.87 2.10 1.37; O11 6.33 -0.22 1.25; Mo(s) 0.94 -0.18 -1.48; Mo(s) -1.76 0.35 -0.68; Mo(s) 0.09 2.17 0.11; Mo(s) -0.90 -2.11 0.03; Mo(s) 3.43 -0.50 0.11; Mo(s) 1.74 -2.68 -0.59; Mo(s) 2.66 1.88 -0.66; Mo(s) 5.95 -1.10 -0.62; Mo(s) 7.56 0.87 0.09"}}, "run_times": ["a search for a fragment's poses with the learned potential PET-MAD (94 atoms): 601 s on 16 vCPUs (Intel Xeon).", "a search for a step's saddles with the learned potential PET-MAD (95 atoms): 763 s on 16 vCPUs (AMD EPYC).", "rev-vdW-DF2 search for a saddle and its ends in our DFT code, with the learned potential PET-MAD choosing the steps, 2 runs (95 atoms): 978 to 1,021 s each on 16 vCPUs (AMD EPYC, Intel Xeon).", "rev-vdW-DF2 relaxation of a slab in our DFT code (84 atoms): 71 s on 16 vCPUs (Intel Xeon).", "rev-vdW-DF2 single point on a slab in our DFT code, with a search for lower electronic states, 3 runs (84 to 95 atoms): 55 to 929 s each on 16 vCPUs (AMD EPYC, Intel Xeon).", "r²SCAN+rVV10 single point on a slab in our DFT code, with a search for lower electronic states, 2 runs (84 to 95 atoms): 183 to 233 s each on 16 vCPUs (AMD EPYC).", "optB88-vdW single point on a slab in our DFT code, with a search for lower electronic states, 2 runs (84 to 95 atoms): 81 to 308 s each on 16 vCPUs (Intel Xeon).", "RPBE single point on a slab in our DFT code, with a search for lower electronic states, 2 runs (84 to 95 atoms): 72 to 168 s each on 16 vCPUs (AMD EPYC, Intel Xeon).", "searches for saddles and their ends with a learned potential, and not DFT (95 atoms): 28 s on one shared H100.", "rev-vdW-DF2 force constants of an adsorbate by finite differences in our DFT code, 2 runs (95 atoms): 729 to 1,850 s each on 16 vCPUs (AMD EPYC, Intel Xeon)."]}